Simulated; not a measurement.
{"formula": "Ca2NiPt4Sn3", "space_group": "P-4m2", "property": "plasma frequency and Fermi velocity", "method": {"name": "r²SCAN", "program": "The DFT code and BoltzTraP2 26.3.1", "known_error": "In our tests on 28 metals, its plasma frequencies missed the measured ones by 13% in the median and were mostly too high, most of all in the magnets Fe and FeSn, at 1.7 and 2.6 times the measured."}, "notes": ["BoltzTraP2 interpolated the bands from 654 irreducible k-points. The sums over the Fermi surface are at 300 K, without spin–orbit coupling. The plasma frequency is Drude's, unscreened. All electrons are taken to have one mean free path λ, which isn't calculated. Correlations that make electrons heavier are left out."], "values": {"plasma_frequency_eV": 3.56, "rms_fermi_velocity_1e5_m_per_s": 4.73, "resistivity_times_mean_free_path_1e-16_ohm_m2": 19.2, "lowest_plasma_frequency_eV": 2.63, "highest_plasma_frequency_eV": 3.95, "resistivity_times_mean_free_path_along_best_axis_1e-16_ohm_m2": 15.7, "resistivity_times_mean_free_path_along_worst_axis_1e-16_ohm_m2": 34.6}, "structure": {"cell": {"a": 4.151, "c": 11.844}, "sites": [["Ca", "2g", 0, 0.5, 0.2277], ["Ni", "1a", 0, 0, 0], ["Pt", "1c", 0.5, 0.5, 0.5], ["Pt", "1d", 0, 0, 0.5], ["Pt", "2g", 0, 0.5, 0.861], ["Sn", "1b", 0.5, 0.5, 0], ["Sn", "2g", 0, 0.5, 0.6412]], "relaxed_in": "r²SCAN", "starting_structure": "a calculated one from the Alexandria database"}, "ground_state": {"method": "r²SCAN", "program": "dft", "energy_above_hull_meV_per_atom": 97, "magnetic_order": "none"}, "notes_on_the_results": {"notes": ["The plasma frequency is 3.95 eV in the ab plane and 2.63 along c, with a root mean square of 3.56. On their own k-mesh, these sums have 0.44 states per eV and atom at the Fermi level.", "The resistivity times λ is 15.7 × 10⁻¹⁶ Ω m² in the ab plane and 34.6 along c, with a harmonic mean of 19.2."]}, "run_times": {"this_property": ["r²SCAN single point with band energies (10 atoms, 256 k-points, bands at 50 k-points): 60 s on 4 vCPUs (Intel Xeon).", "r²SCAN single point with band energies, 6 runs (10 atoms, 256 k-points): from 10 s (bands at 105 k-points) to 31 s (bands at 320 k-points) on 16 vCPUs (AMD EPYC), summing to 2.3 min.", "BoltzTraP2, band interpolation and Boltzmann transport, 4 runs (10 atoms, 9 bands): from 4 s (50 irreducible k-points) to 5 s (654 irreducible k-points) on 4 vCPUs (AMD EPYC), summing to 17 s.", "Together these used 42 vCPU-minutes."]}}